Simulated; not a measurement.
{"formula": "ZnRuTaO6", "space_group": "P4_2nm", "property": "band gap", "method": {"name": "HSE06, without phonons or spin–orbit coupling", "program": "dft", "known_error": "In our one test on a magnet of a 4d or 5d metal HSE06's gap was about 2 eV wider than the measured one, and in 44 magnetic insulators of 3d metals it missed by 0.7 eV on average."}, "notes": ["Whether the gap is direct is judged in the zone of the magnetic cell, which is twice as large as the crystal's primitive cell and folds its bands.", "Spin–orbit coupling, which is left out, may change this gap.", "The remaining notes are on the crystal's structure and ground state.", "The magnetic orders were compared without spin–orbit coupling, which is strong on Ru, and can change which is lowest.", "r²SCAN can choose the wrong magnetic order, or give one to a crystal that really has none."], "values": {"band_gap_eV": 2.11, "gap_type": "indirect", "least_direct_gap_eV": 2.21, "band_gap_with_spin_orbit_eV": null}, "structure": {"cell": {"a": 4.683, "c": 9.098}, "sites": [["Zn", "2a", 0, 0, 0], ["Ru", "2a", 0, 0, 0.3326], ["Ta", "2a", 0, 0, 0.6694], ["O", "4c", 0.189, 0.189, 0.4976], ["O", "4c", 0.2, 0.2, 0.1774], ["O", "4c", 0.2069, 0.2069, 0.8237]], "relaxed_in": "r²SCAN", "starting_structure": "a calculated one from the Alexandria database"}, "ground_state": {"method": "r²SCAN", "program": "dft", "energy_above_hull_meV_per_atom": 33, "band_gap_eV": 0.87, "band_gap_with_spin_orbit_eV": 0.85, "magnetic_order": "antiferromagnetic"}, "notes_on_the_results": {"notes": ["HSE06 with spin–orbit coupling isn't set up here for magnets. The change that the coupling makes in r²SCAN would leave a gap of 2.09 eV, but what it does to this partly filled shell there needn't hold in HSE06."]}, "run_times": {"this_property": ["HSE06 single point with band energies (36 atoms, 32 k-points, bands at 4 k-points, spin-polarised): 94 s on 32 vCPUs (AMD EPYC)."]}}